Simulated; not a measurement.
{"formula": "K3Bi3PuS8", "space_group": "R-3m", "property": "refractive index and optical absorption", "method": {"name": "r²SCAN+rVV10 by independent particles, moved to HSE06's gap, without excitons, local fields, phonons or spin–orbit coupling", "program": "dft", "known_error": "We have no test on magnets, and in our tests on 54 other crystals with direct gaps over 1.2 eV, it missed the refractive index measured below the gap by 3% on average."}, "notes": ["In a magnet one shift for all transitions is crude, and those within an ion's own shell, which colour many such crystals, are missing. With Bi and Pu, spin–orbit coupling could lower the edge by anything from almost nothing to about 1.2 eV, and no value from this spectrum is corrected for that. If p, d or f levels of Bi and Pu form a band edge, spin–orbit coupling mixes them, which can brighten a weak or forbidden transition, though not one that parity forbids, and can shrink the spread between polarisations. r²SCAN+rVV10 misplaces the f levels of Pu, so the transitions from or to them are unreliable.", "Spin–orbit coupling, which is left out, splits a partly filled f shell, and may change the gap and this spectrum markedly.", "The onsets share the error of HSE06's gap. We have no test on such magnets, and in our tests on four magnetic dioxides of actinides HSE06 missed the measured gap by 0.3 eV on average.", "The remaining notes are on the crystal's structure and ground state.", "A partly filled 5f shell has several states in r²SCAN, and a calculation can end in one that is up to 0.1 eV per atom above the lowest, with another gap and another ranking of the magnetic orders.", "r²SCAN puts the filled 5f levels of plutonium too high and the empty ones too low, so the real gap may be much wider than r²SCAN's.", "r²SCAN+rVV10 can choose the wrong magnetic order, or give one to a crystal that really has none."], "caution": "Some of these results are doubtful; see the notes after them.", "values": {"refractive_index_at_long_wavelengths": 2.52, "electronic_permittivity": 6.37, "refractive_index_at_589_nm": 2.75, "refractive_index_at_589_nm_by_polarisation": {"across c": 2.87, "along c": 2.49}, "birefringence_at_long_wavelengths": 0.248, "birefringence_at_589_nm": 0.394, "abbe_number": null, "onset_of_direct_absorption_at_1_per_μm_eV": 1.91, "onset_above_band_gap_eV": 0.04, "onset_of_direct_absorption_at_10_per_μm_eV": 3.68, "direct_absorption_at_589_nm_per_μm": 0.5, "efficiency_of_an_ideal_solar_cell_0.5_μm_thick_by_direct_absorption_percent": 15.6}, "structure": {"cell": {"a": 8.115, "c": 22.317}, "sites": [["K", "9d", 0.5, 0, 0.5], ["Bi", "9e", 0.5, 0, 0], ["Pu", "3a", 0, 0, 0], ["S", "6c", 0, 0, 0.2622], ["S", "18h", 0.1597, 0.8403, 0.0678]], "relaxed_in": "r²SCAN+rVV10", "starting_structure": "a calculated one from the Alexandria database"}, "ground_state": {"method": "r²SCAN+rVV10", "program": "dft", "energy_above_hull_meV_per_atom": 19, "magnetic_order": "antiferromagnetic", "kind_of_order_is_decided_in_this_method": false}, "notes_on_the_results": {"notes": ["Every transition is moved up by 0.80 eV, which makes the least direct gap 1.88 eV, as in HSE06. That is also its band gap, to within 0.02 eV.", "The transition across r²SCAN+rVV10's least direct gap is forbidden or nearly so: its Kane energy 2|p|²/m is under 0.01 eV. The first transition at that point whose mean Kane energy is 1 eV or more lies 1.77 eV higher.", "Some polarisation reaches 1 per μm at 1.89 eV, and each has done so by 2.39 eV. But they don't all reach it at once until 2.96 eV. By axis, it is first reached at 2.13 eV across c and 1.89 eV along c.", "Up to 9 eV, the mean ε₂, smoothed by 0.1 eV, has peaks of 17 at 4.8 eV and 3.2 at 7.6 eV.", "Light of 589 nm lies above the direct gap, so the index there is the real part of a complex one, which we haven't tested and which can change fast with the wavelength. The mean index rises by 0.0927 from 656 to 486 nm, for an Abbe number of 18.9, which doesn't count, since the crystal absorbs at or near those wavelengths.", "Sunlight (AM1.5G) offers 17.7 mA/cm² above the band gap of 1.87 eV, of which a film 500 nm thick on a mirror, with no reflection at its front, absorbs 10.9. With only the radiative loss of a perfect absorber with that gap, a film's efficiency would be 15.6%.", "The order of its spins splits polarisations that the given structure makes alike, so the spread of the onsets is unsure, and the birefringence may owe something to that order.", "The remaining notes are on the crystal's structure and ground state.", "The ground state's moments on plutonium are the spins alone, without the orbital moments that spin–orbit coupling brings. The real moments on plutonium, and their order, may be quite different, or they may vanish.", "The magnetic order is undecided, since the lowest states are too close to rank with confidence.", "The ground state's band edges weren't searched for again with spin–orbit coupling, so its gap with that may be too wide."]}, "run_times": {"this_property": ["HSE06 single point with band energies, 2 runs (30 atoms, 15 k-points, bands at 5 k-points, spin-polarised): 17 to 42 min each on 32 vCPUs (Intel Xeon).", "PBEsol+U single point, 2 runs (30 atoms, 3 k-points, spin-polarised): 43 to 54 s each on 4 vCPUs (Intel Xeon).", "PBEsol+U single point (30 atoms, 3 k-points, spin-polarised): 49 s on 16 vCPUs (Intel Xeon).", "PBEsol+U search for the lowest filling of the orbitals (30 atoms, 3 k-points, spin-polarised, light settings): 14 min on 4 vCPUs (Intel Xeon).", "r²SCAN+rVV10 single point with independent-particle optics, 2 runs (30 atoms, 64 k-points, spin-polarised): 4.4 min (1 k-point for the optics, 70 empty bands) and 73 min (174 empty bands, k·p interpolation between the k-points) on 16 vCPUs (Intel Xeon).", "Together these used 53 vCPU-hours."]}}